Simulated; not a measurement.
{"formula": "GdAgSi", "space_group": "P-62m", "property": "surface energy and work function", "of": {"face": "(0 0 0 1)", "terminations": ["Gd3Si, with Ag3Si2 at 2.11 Å beneath it as cut", "Ag3Si2, with Gd3Si at 2.11 Å beneath it as cut"]}, "method": {"name": "r²SCAN on a slab", "program": "dft", "known_error": "In our r²SCAN tests on four faces of Fe and Ni, work functions were 0.25 to 1.0 eV too low, and Fe's mean surface energy matched measurement; other magnets' are untested."}, "notes": ["The slab was started in the crystal's magnetic order, and no other was tried at the face.", "The surface stress is rough: in our test on one face of a metal, it went from 0.8 to 1.9 N/m with the mesh and the thickness.", "The moments are sizes, for each element's outermost atoms, however deep those lie. Each is within a sphere whose radius is about 0.4 of its atom's shortest bond, so a change in that bond at the face changes the value by that alone.", "The cut breaks 20.7 Gd–Ag (3.17 to 3.33 Å), 13.8 Gd–Si (3.00 Å) and 6.9 Ag–Si (2.75 Å) bonds per nm², for the two new faces together.", "The slab's two sides differ, so its energy and stress are their means, and any pair of numbers is in the order of the terminations.", "The slab is bare and stoichiometric. A learned potential (PET-OMat, with Tb for Gd) chose its cut and starting positions, from which r²SCAN relaxed it, with its middle held. A reconstruction may have been missed, and no other thickness was tried.", "The remaining notes are on the crystal's structure and ground state.", "r²SCAN can choose the wrong magnetic order in a metal."], "caution": "The crystal's structure or ground state is in some doubt; see the notes after the results.", "structure": {"cell": {"a": 7.087, "c": 4.226}, "sites": [["Gd", "3f", 0.4173, 0, 0], ["Ag", "3g", 0.7512, 0, 0.5], ["Si", "1a", 0, 0, 0], ["Si", "2d", "1/3", "2/3", 0.5]], "relaxed_in": "r²SCAN", "starting_structure": "a calculated one from the Materials Project", "slab": {"atoms": 54, "thickness_A": 12.7, "surface_cell": {"a": 7.09, "b": 12.28, "gamma": 90.0}}}, "values": {"mean_surface_energy_J_per_m2": 1.6, "work_function_eV": [3.39, 4.75], "mean_tensile_surface_stress_averaged_over_directions_N_per_m": 1.0, "outer_atoms_move_out_from_slab_middle_A": [{"Gd": -0.05, "Si": 0.04}, {"Ag": -0.14, "Si": -0.07}], "moment_within_spheres_of_topmost_atoms_μB": [{"Gd": 7.2}, {"Gd": 7.08}], "their_moment_within_spheres_in_the_crystal_μB": [{"Gd": 7.09}, {"Gd": 7.09}]}, "ground_state": {"method": "r²SCAN", "program": "dft", "energy_above_hull_meV_per_atom": 0, "magnetic_order": "antiferromagnetic", "kind_of_order_is_decided_in_this_method": false}, "notes_on_the_results": {"notes": ["The remaining notes are on the crystal's structure and ground state.", "Learned potentials relaxed some other structures of this formula and put them higher, and DFT didn't calculate them, so one may still be lower.", "The magnetic order is undecided, since the lowest states are too close to rank with confidence."]}, "run_times": {"this_property": ["The learned potential PET-OMat, first guess at the structure, which DFT may not use (18 atoms): 9 s on 4 vCPUs (Intel Xeon).", "The learned potential PET-OMat, screening and relaxations of candidate slabs, 3 runs (at most 96 atoms): from 40 s (1 face) to 1.7 min (9 faces) on 16 vCPUs, summing to 3.1 min.", "r²SCAN relaxation in a fixed cell, 5 runs (spin-polarised, cell with vacuum, 5 steps): from 79 s (18 atoms, 54 k-points) to 5.1 min (72 atoms, 12 k-points) on 16 vCPUs (AMD EPYC), summing to 19 min.", "r²SCAN single point, 9 runs (spin-polarised): from 72 s (18 atoms, 104 k-points, cell with vacuum) to 13 min (54 atoms, 40 k-points, cell with vacuum) on 16 vCPUs (AMD EPYC), summing to 39 min.", "Together these used 16 vCPU-hours.", "These runs were for 5 cuts of its faces together."]}}